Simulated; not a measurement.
{"formula": "Na2PtSe2", "space_group": "Cmc2_1", "property": "effective masses", "method": {"name": "r²SCAN without spin–orbit coupling or phonons, as the bare bands' conductivity masses, averaged over each edge's carriers at 300 K", "program": "The DFT code and BoltzTraP2 26.3.1", "known_error": "In our tests against HSE06 with spin–orbit coupling, r²SCAN's mean masses were 8% off for the electrons of 12 semiconductors and 13% off for the holes of nine, which were mostly too light."}, "notes": ["A carrier's mass is the harmonic mean over directions.", "The distance to the next band is the least at one k-point, among the states within 0.1 eV of the edge.", "Coordinates of k are in the reciprocal axes of the conventional cell.", "The remaining notes are on the crystal's structure and ground state.", "The gap in r²SCAN is typically 20 to 30% too narrow, by our tests."], "structure": {"cell": {"a": 3.709, "b": 10.743, "c": 11.309}, "sites": [["Na", "4a", 0, 0.0619, 0], ["Na", "4a", 0, 0.3255, 0.2285], ["Pt", "4a", 0, 0.3632, 0.8819], ["Se", "4a", 0, 0.051, 0.2609], ["Se", "4a", 0, 0.2225, 0.5029]], "relaxed_in": "r²SCAN", "starting_structure": "a calculated one from the Materials Project"}, "values": {"electron_mass_mₑ": 0.58, "electron_masses_by_direction_mₑ": {"along a": 0.25, "along c": 1.2, "along b": 4.9}, "electron_density_of_states_mass_mₑ": 1.9, "effective_density_of_conduction_states_at_300_K_per_cm3": 6.3e+19, "conduction_bottom_at": "near k = (0.25, 0.12, 0.01)", "distance_to_the_next_conduction_band_eV": 0.29, "hole_mass_mₑ": 1.6, "hole_masses_by_direction_mₑ": {"along a": 1.1, "along c": 1.4, "along b": 3.9}, "hole_density_of_states_mass_mₑ": 1.8, "effective_density_of_valence_states_at_300_K_per_cm3": 6.3e+19, "valence_top_at": "zone-boundary point k = (0, 1, 0)", "distance_to_the_next_valence_band_eV": 0.04}, "ground_state": {"method": "r²SCAN", "program": "dft", "energy_above_hull_meV_per_atom": 0, "magnetic_order": "none"}, "notes_on_the_results": {"notes": ["The remaining notes are on the crystal's structure and ground state.", "An estimate puts this formula's other structure higher. It rests on a stored DFT result in the DFT code's r²SCAN+rVV10, shifted by a fit to the scale of the DFT code's r²SCAN. Only the shift depends on a structure that a learned potential relaxed."]}, "run_times": {"this_property": ["r²SCAN single point with band energies, 2 runs (10 atoms, 48 k-points): 12 s (bands at 1 k-point) and 37 s (bands at 54 k-points) on 4 vCPUs (Intel Xeon).", "r²SCAN single point with band energies, 5 runs (10 atoms, 48 k-points): from 33 s (bands at 264 k-points) to 50 s (bands at 320 k-points) on 16 vCPUs, summing to 3.3 min.", "BoltzTraP2, band interpolation and Boltzmann transport (10 atoms, 4 bands, 817 irreducible k-points): 28 s on 4 vCPUs (AMD EPYC).", "Together these used 58 vCPU-minutes."]}}